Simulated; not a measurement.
{"formula": "CsTmZnTe3", "space_group": "Cmcm", "property": "relaxed structure and ground state", "method": {"name": "AM05", "program": "VASP 6.6.1", "in_general": "The crystal is relaxed with density functional theory in VASP, a plane-wave PAW code, using AM05, a GGA functional, with spin. DFT starts from a learned potential's guess (PET-MAD or PET-OMat) where that lies near the starting structure, and from the starting structure too where the guess goes far. A few collinear magnetic orders are tried wherever a moment survives, and the relaxation keeps the starting symmetry unless such an order lowers it. All this is at 0 K, for perfectly ordered crystals, without zero-point energy, spin–orbit coupling, a Hubbard U or long-range dispersion forces. VASP gives the energies, forces and stresses, and our own optimiser moves the atoms and the cell, with the stress corrected for the finite cutoff.", "caveats": ["Holding 4f in the core can leave false steps in formation energy against La and Lu, which keep it in the valence. We haven't measured them in AM05. A frozen 4f shell overstates the lanthanides' contraction. In our r²SCAN tests against measured cells, insulators' volumes were typically 2% too large with Pr or Nd and 1 to 2% too small with Dy to Tm, against 0.5% too large with Y, La or Lu.", "Spin–orbit coupling, which is left out, may narrow this gap. In our tests on 257 tellurides, pooled over methods from PBE and r²SCAN to hybrids and G₀W₀, it took 0.2 eV off the gap in the median, and up to 0.6.", "Our PAW files hold the 4f electrons of Tm in the core, as those of a trivalent ion, so its 4f moments and levels are left out unless a method treats that shell by name."]}, "notes": ["Tm is calculated as trivalent, with its 4f electrons held in the core, so their moment and levels are left out.", "Holding 4f in the core can leave false steps in formation energy against La and Lu, which keep it in the valence. We haven't measured them in AM05. A frozen 4f shell overstates the lanthanides' contraction. In our r²SCAN tests against measured cells, insulators' volumes were typically 2% too large with Pr or Nd and 1 to 2% too small with Dy to Tm, against 0.5% too large with Y, La or Lu."], "values": {"volume_Å3_per_atom": 35.55, "density_g_per_cm3": 5.84, "formation_energy_eV_per_atom": -1.053, "band_gap_eV": 1.31, "least_direct_gap_eV": 1.31, "magnetic_order_without_4f_moments": "none"}, "structure": {"cell": {"a": 4.334, "b": 17.194, "c": 11.45}, "sites": [["Cs", "4c", 0, 0.2507, 0.25], ["Tm", "4a", 0, 0, 0], ["Zn", "4c", 0, 0.5341, 0.25], ["Te", "4c", 0, 0.9391, 0.25], ["Te", "8f", 0, 0.3831, 0.5572]], "relaxed_in": "AM05", "starting_structure": "a measured one from the Crystallography Open Database", "before_relaxation": {"space_group": "Cmcm", "cell": {"a": 4.347, "b": 16.712, "c": 11.516}, "sites": [["Cs", "4c", 0, 0.2551, 0.25], ["Tm", "4a", 0, 0, 0], ["Zn", "4c", 0, 0.5396, 0.25], ["Te", "4c", 0, 0.9411, 0.25], ["Te", "8f", 0, 0.3784, 0.5545]]}}, "measured": ["Measured at 153 K: a = 4.347 Å, b = 16.712 Å and c = 11.516 Å (Yao et al., Inorganic Chemistry, 2004; COD 4312037). The relaxed volume is 2.0% larger. In the measured cell, the relaxed fractional coordinates put every atom within 0.10 Å of its measured place."], "notes_on_the_results": {"notes": ["Relaxed CsTmZnTe₃: space group Cmcm, 12 atoms in the primitive cell, 35.55 Å³ per atom, 5.84 g/cm³", "Neighbours: Cs has 8 Te (4 at 3.86, 2 at 3.90 and 2 at 4.19 Å). Tm has 6 Te (4 at 3.03 and 2 at 3.05 Å) [TmTe₆ octahedron]. Zn has 4 Te (2 at 2.63 and 2 at 2.71 Å) [ZnTe₄ tetrahedron, angles 106 to 114°]. Te1 has 2 Zn at 2.71 Å (106° apart), 2 Tm at 3.05 Å and 2 Cs at 3.90 Å. Te2 has 1 Zn at 2.63 Å, 2 Tm at 3.03 Å and 3 Cs (2 at 3.86 and 1 at 4.19 Å). The shortest Tm–Zn distance is 3.64 Å.", "Formation energy: −1.053 eV per atom, from bcc Cs (space group Im-3m), hcp Tm (space group P6_3/mmc), hcp Zn (space group P6_3/mmc) and trigonal Te (space group P3_121).", "Magnetism: no moments survive from a start with parallel spins. Tm's 4f moment is left out, since its 4f electrons are held in the core.", "Band gap (AM05): 1.31 eV, direct, at Γ. Spin–orbit coupling, which is left out, may narrow this gap. In our tests on 257 tellurides, pooled over methods from PBE and r²SCAN to hybrids and G₀W₀, it took 0.2 eV off the gap in the median, and up to 0.6."]}, "run_times": {"this_calculation": ["VASP, AM05 single point (12 atoms, 20 k-points, spin-polarised, light settings): 51 s on 16 vCPUs (Intel Xeon).", "The learned potential PET-OMat, finite-difference Hessian to precondition DFT's relaxation, 2 runs (12 atoms): 10 to 11 s each on 4 vCPUs (AMD EPYC).", "VASP, AM05 relaxation, 2 runs (12 atoms): 2.6 min (20 k-points, 4 steps) and 4.0 min (81 k-points, 3 steps) on 16 vCPUs (AMD EPYC).", "VASP, AM05 single point with band energies (12 atoms, 24 k-points, bands at 52 k-points): 2.4 min on 16 vCPUs (AMD EPYC).", "Together these used 2.6 vCPU-hours."]}}